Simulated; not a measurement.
{"formula": "BaAgSb", "space_group": "P6_3/mmc", "property": "point defect", "of": {"defect": "Mn on Ag's site"}, "method": {"name": "r²SCAN+rVV10 supercell at one k-point, searched from several starting structures in PBEsol, corrected for its size, and set against HSE06's band edges", "program": "VASP 6.6.1, with our DFT code for the band edges and the permittivity, and pydefect 0.10.1 for the correction", "known_error": "Twenty-nine levels of Ti to Cu, nearly all in tetrahedral semiconductors, were 0.2 eV from measured ones on average, but both in gaps of over 3.5 eV were 0.8 too high; formation energies were 0.5 eV off for Schottky and Frenkel pairs, nearly all in halides, and a like calculation of neutral oxygen vacancies was 0.8 eV off."}, "notes": ["Charges from +4 to −2 were calculated, in a supercell of 48 atoms whose images lie 9.7 Å apart. There, at one mean-value k-point, away from Γ, VASP relaxed 41 defect structures with PBEsol, and then, with r²SCAN+rVV10, the best at each charge that the defect held. A relaxation stops, often at its first step in the second functional, once it is predicted to gain under 4 meV more in the first or 8 meV in the second, and that gain is counted. One that runs out of steps may have up to 50 meV left. The size correction (after Kumagai and Oba) uses a static permittivity of 19 to 20 by axis.", "Where Mn has a partly filled d or f shell, its levels are less sure, since r²SCAN misplaces such a shell.", "Only the nearest neighbours are listed, so longer bonds may be left out.", "The remaining notes are on the crystal's structure and ground state.", "With spin–orbit coupling a gap in r²SCAN+rVV10 is usually too narrow, so it needn't be nearer the real one than the gap without."], "caution": "Some of these results are doubtful; see the notes after them.", "structure": {"cell": {"a": 4.843, "c": 9.202}, "sites": [["Ba", "2a", 0, 0, 0], ["Ag", "2c", "1/3", "2/3", 0.25], ["Sb", "2d", "1/3", "2/3", 0.75]], "relaxed_in": "r²SCAN+rVV10", "starting_structure": "a calculated one from the Materials Project"}, "values": {"host_band_gap_eV": 0.51, "stable_charges": [1, 0], "transition_levels": [{"charges": "+1/0", "above_valence_band_eV": 0.2, "below_conduction_band_eV": 0.3}], "formation_energy_with_fermi_level_at_valence_band_top_eV": {"+1": 0.56, "0": 0.76, "-1": 1.35, "-2": 2.22}, "formation_energy_with_fermi_level_in_mid_gap_eV": 0.76, "growth_for_these_energies": {"favours_the_defect": "most", "chemical_potentials_from_elements_at_0_K_eV": {"Mn": 0.0, "Ag": -0.1}, "in_equilibrium_with": ["elemental Mn", "solid Ba₂MnSb₂ from our own calculations"]}, "unpaired_electrons": {"+1": 5, "0": 4}, "capture_of_a_carrier": {"charge_before": 1, "captures": "electron", "zero_phonon_line_eV": 0.3, "relaxation_energy_eV": 0.14, "mean_phonon_energy_meV": 14, "huang_rhys_factor": 10.7, "classical_barrier_to_nonradiative_capture_eV": 0.04, "emission_peak_if_radiative_eV": null, "emission_width_at_300_K_eV": null}}, "ground_state": {"method": "r²SCAN+rVV10", "program": "our DFT code", "energy_above_hull_meV_per_atom": 0, "magnetic_order": "none"}, "notes_on_the_results": {"notes": ["Aligned by the mean electrostatic potential, HSE06's valence-band top lies 0.17 eV below r²SCAN+rVV10's, and its conduction-band bottom 0.16 eV above r²SCAN+rVV10's, whose gap is 0.18 eV with the supercell's settings. These values leave out spin–orbit coupling, which narrows the ground state's gap by 0.16 eV. Unless it is said below, a deep level stays put while those edges move, so its depth changes by that edge's shift.", "No negative state was found to be stable in the gap (though the crossing (0/−1) lies only 0.08 eV inside the conduction band).", "At a charge of +1, with five unpaired electrons and 97% of the atoms' spin on one Mn, it has 3 Sb at 2.74 Å, where Ag had 3 Sb at 2.80 Å. At a charge of 0, with four unpaired electrons and 95% of the atoms' spin on one Mn, it has 3 Sb at 2.71 Å, where Ag had 3 Sb at 2.80 Å.", "At a charge of +1 the defect can capture an electron from the conduction-band bottom, which frees 0.30 eV. The atoms then move, by 2.8 amu^½ Å in mass-weighted distance, and give 0.14 eV to phonons, so the emission peaks at 0.16 eV. By the forces that set off that motion, the phonons' mean energy is 14 meV, and so the Huang–Rhys factor is 11. That makes the band 0.10 eV wide at half its height in the cold, and 0.21 eV at 300 K. The two states' parabolas cross 0.04 eV up, which is the classical barrier to capture without light. Any error in HSE06's gap passes into these energies. Stiff modes rule the phonons' mean energy, so the Huang–Rhys factor is a lower bound. This isn't the light of a transition within Mn's own d or f shells, which wasn't calculated. By these energies so much of what the capture frees goes to phonons that it would hardly give light, so its peak and width are only for information. In our tests in GaN, this method's emission peaks were 0.15 to 0.9 eV too low.", "With the Fermi level at the valence-band top, the formation energy is 4.69 eV at a charge of +2. By these runs that charge is never stable, and in a larger cell the defect may not keep it.", "Elemental Mn is taken as antiferromagnetic, body-centred cubic δ-Mn. That came out below α-Mn, the real form at room temperature, in the collinear magnetic orders that we calculated.", "The remaining notes are on the crystal's structure and ground state.", "In r²SCAN+rVV10, a gap as narrow as this crystal's is often half the real one, or less."]}, "run_times": {"this_property": ["Our DFT code, r²SCAN single point, 2 runs (6 atoms): 6 s (75 k-points) and 8 s (256 k-points) on 4 vCPUs (AMD EPYC).", "Our DFT code, r²SCAN single point with band energies, 4 runs (6 atoms): from 5 s (144 k-points, bands at 4 k-points) to 11 s (196 k-points, bands at 84 k-points) on 4 vCPUs (AMD EPYC), summing to 30 s.", "Our DFT code, HSE06 single point (6 atoms, 108 k-points): 20 s on 16 vCPUs (AMD EPYC).", "Our DFT code, r²SCAN DFPT Γ-point phonons, permittivity and Born charges with their ground state (6 atoms, 196 k-points, 726-point k-mesh for the density and further k-points of its own for the field's response): 65 s on 16 vCPUs (AMD EPYC).", "pydefect, finite-size charge corrections, 43 runs: 2 to 4 s each on 4 vCPUs, summing to 1.7 min.", "Its runs, timed or not, include those on the perfect crystal, and any on an element, but not those behind its hull of competing phases."]}}